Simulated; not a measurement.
{"material": "amorphous Cu₅₇Zr₄₃", "family": "amorphous metals", "design": {"base": "Cu", "second": "Zr", "second_percent": 43, "third": null, "third_percent": 0, "fourth": null, "fourth_percent": 0}, "nominal_atomic_percent": {"Cu": 57.0, "Zr": 43.0}, "method": "The learned potential PET-MAD-S 1.6 cooled 6 melts of about 100 atoms (starting temperature 1600 to 1900 K) at 13 to 15 K/ps, with its pressure corrected to DFT's, to 45% of their starting temperature, and then to 300 K in a few ps. r²SCAN then relaxed each glass's atoms and volume at 0 K. So fast a quench leaves more disorder than a real glass has, and the composition may really crystallise or unmix. VASP then calculated the cells in r²SCAN at one k-point, without spin. A cell counts as relaxed if no force is over 0.15 eV/Å. A learned potential proposes how the ions follow a strain, and directions in which it slides are pinned. That can leave one cell's modulus a fifth too high. The moduli are Voigt's averages, an upper bound. Neighbours are counted within the mean of their solid-angle shells, and their means are over the atoms. The mean bond length averages each kind of bond's median. In the list of neighbours alone, the pairs of Zr with any metal are instead counted up to the first minimum in each pair's radial distribution function, pooled over our metallic glasses: 3.82 Å for Cu–Zr and 4.18 Å for Zr–Zr. Those minima are broad, and cutoffs that were 0.1 Å shorter would lower the count around Zr by 2%. The longest of those pairs needn't touch. The solid-angle shells leave out a large atom's furthest neighbours, so the mean coordination number is under this list's average of 13.2, and the mean bond length is shorter than it would be over this list's pairs. Counts up to those minima weren't in the check against measurements. The formation energy is from the elements' crystals and molecules, whose runs had their own cutoff and k-meshes, with no correction.", "check_against_measurements": {"summary": "Against measurements on amorphous metals, this method's mean error, and its root-mean-square error in a change, were: density 3% high and 9% (31 cases); Young's modulus 9% low and 17% (58 cases, and 2 with no value). Over amorphous materials of all sorts, they were 1% high and 2% for 50 bond lengths, and 1% high and 13% for 53 coordination numbers. No formation energy or thermal conductivity was compared. Magnetisations were compared almost only for alloys rich in Fe, Co and Ni. The spins start parallel, so a dilute alloy can keep a moment here and really be no ferromagnet, as Co₄₅Y₅₅ did, with 0.12 T.", "properties": {"density": {"bar": "missed, with an error in a change of 9%, against a bar of 5.5% and 80% for predicting no change", "least_change_taken_as_resolved": "10%"}, "Young's modulus": {"bar": "missed, with an error in a change of 17% (20% among films), against a bar of 11% and 81% for predicting no change", "least_change_taken_as_resolved": "22%"}}}, "density_g_per_cm3": {"mean": 7.58, "standard_error": 0.005, "cells": 6}, "youngs_modulus_gpa": null, "mean_coordination": {"mean": 12.077, "standard_error": 0.034, "cells": 6}, "mean_bond_length_angstrom": {"mean": 2.851, "standard_error": 0.003, "cells": 6}, "formation_energy_ev_per_atom": {"mean": -0.062, "standard_error": 0.004, "cells": 6}, "reuss_lower_bound_on_youngs_modulus_gpa": null, "neighbours": {"Cu": {"Cu": {"number": 5.064, "median_distance_angstrom": 2.589}, "Zr": {"number": 6.33, "median_distance_angstrom": 2.835}}, "Zr": {"Cu": {"number": 8.391, "median_distance_angstrom": 2.835}, "Zr": {"number": 7.279, "median_distance_angstrom": 3.331}}}, "notes_on_the_results": {"why_null": "Values of youngs_modulus_gpa and reuss_lower_bound_on_youngs_modulus_gpa that aren't known to be sound are left out."}, "run_times": ["melt and quench on the learned potential PET-MAD-S 1.6 (with VASP's single points, to correct its pressure), 6 runs (98 to 102 atoms): 7,165 to 11,028 s each on 4 vCPUs (AMD EPYC).", "r²SCAN relaxation in VASP, 6 runs (98 to 102 atoms): 1,659 to 3,591 s each on 16 vCPUs (AMD EPYC, Intel Xeon).", "r²SCAN elastic constants in VASP, 6 runs (98 to 102 atoms): 2,034 to 6,527 s each on 16 vCPUs (AMD EPYC, Intel Xeon)."]}